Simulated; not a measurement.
{"formula": "Y4Ni6Al23", "space_group": "C2/m", "property": "surface energy and work function", "of": {"face": "(0 0 1)", "termination": "Al, with Al at 0.08 Å and Al at 0.23 Å beneath it as cut"}, "method": {"name": "r²SCAN on a slab", "program": "dft", "known_error": "In our r²SCAN tests, work functions were 0.2 eV too low on average and up to 0.7 (37 faces of 16 crystals), and five elements' mean surface energies within 21% of measurement; compounds' are untested."}, "notes": ["The slab has no spin, so any moment that Ni would take up at the face is left out.", "The surface stress is rough: in our test on one face of a metal, it went from 0.8 to 1.9 N/m with the mesh and the thickness.", "The cut breaks 21.9 Al–Al (2.59 to 2.78 Å) and 12.5 Ni–Al (2.36 to 2.55 Å) bonds per nm², for the two new faces together.", "The slab is bare and stoichiometric. A learned potential (PET-OMat) chose its cut and starting positions, from which r²SCAN relaxed it. A reconstruction may have been missed, and no other thickness was tried."], "values": {"surface_energy_J_per_m2": 1.37, "work_function_eV": 4.31, "tensile_surface_stress_averaged_over_directions_N_per_m": 2.5, "outer_atoms_move_out_from_slab_middle_A": {"Al": 0.18}}, "structure": {"cell": {"a": 15.768, "b": 4.051, "c": 18.181, "beta": 112.92}, "sites": [["Y", "4i", 0.2646, 0, 0.7181], ["Y", "4i", 0.4275, 0, 0.0936], ["Ni", "4i", 0.0074, 0, 0.6367], ["Ni", "4i", 0.2269, 0, 0.8988], ["Ni", "4i", 0.3109, 0, 0.4322], ["Al", "2a", 0, 0, 0], ["Al", "4i", 0.0807, 0, 0.1869], ["Al", "4i", 0.09, 0, 0.551], ["Al", "4i", 0.0907, 0, 0.7801], ["Al", "4i", 0.1448, 0, 0.3579], ["Al", "4i", 0.2017, 0, 0.0208], ["Al", "4i", 0.255, 0, 0.546], ["Al", "4i", 0.2753, 0, 0.1756], ["Al", "4i", 0.3769, 0, 0.9047], ["Al", "4i", 0.391, 0, 0.3376], ["Al", "4i", 0.4321, 0, 0.5599], ["Al", "4i", 0.4677, 0, 0.7179]], "relaxed_in": "r²SCAN", "starting_structure": "a calculated one from the Materials Project", "slab": {"atoms": 33, "thickness_A": 16.7, "surface_cell": {"a": 4.05, "b": 8.14, "gamma": 104.4}}}, "ground_state": {"method": "r²SCAN", "program": "dft", "energy_above_hull_meV_per_atom": 4, "magnetic_order": "none"}, "run_times": {"this_property": ["The learned potential PET-OMat, first guess at the structure, which DFT may not use (33 atoms): 9 s on 4 vCPUs (AMD EPYC).", "The learned potential PET-OMat, screening and relaxations of candidate slabs, 5 runs: from 10 s (at most 112 atoms) to 6.2 min (at most 112 atoms, 12 faces) on 16 vCPUs (AMD EPYC), summing to 12 min.", "r²SCAN relaxation in a fixed cell, 4 runs (cell with vacuum): from 36 s (33 atoms, 45 k-points, 5 steps) to 3.6 min (198 atoms, 6 k-points, 5 steps) on 16 vCPUs (AMD EPYC), summing to 8.9 min.", "r²SCAN single point, 7 runs: from 49 s (33 atoms, 98 k-points, cell with vacuum) to 3.3 min (198 atoms, 12 k-points, cell with vacuum) on 16 vCPUs (AMD EPYC), summing to 14 min.", "Together these used 9.3 vCPU-hours.", "These runs were for 4 cuts of its faces together."]}}